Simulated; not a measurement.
{"formula": "Ba2ZnSbSe5", "space_group": "Cmc2_1", "property": "Mössbauer parameters", "of": {"nucleus": "121Sb"}, "method": {"name": "r²SCAN+rVV10", "program": "dft", "known_error": "In our tests its isomer shifts missed 16 measured ones by 0.5 mm/s on average, and its quadrupole couplings missed 83 measured ones of various elements, three of them Sb's, by 10% in the median."}, "notes": ["The parameters are for atoms at rest. Velocities are for the γ ray of 37.13 keV. The coupling is eQVzz, for the ground level's tabulated quadrupole moment Q of −543 mb (Stone, IAEA, INDC(NDS)-0833, 2021).", "The isomer shift is against InSb, from the density at the nucleus by a straight line that is fitted to the measured shifts of 16 sites. In our tests that line put InSb itself at +0.47 mm/s, and not at zero. How well it ranks similar crystals hasn't been tested.", "Spin–orbit coupling is left out, which can move the gradients at and beside Sb. In our tests it moved some heavy elements' by next to nothing, and Bi's in Bi₂Se₃ by over half."], "structure": {"cell": {"a": 4.264, "b": 18.954, "c": 12.689}, "sites": [["Ba", "4a", 0, 0.107, 0], ["Ba", "4a", 0, 0.1237, 0.3844], ["Zn", "4a", 0, 0.435, 0.2482], ["Sb", "4a", 0, 0.2158, 0.6703], ["Se", "4a", 0, 0.0645, 0.648], ["Se", "4a", 0, 0.2786, 0.0265], ["Se", "4a", 0, 0.3014, 0.3172], ["Se", "4a", 0, 0.3554, 0.6898], ["Se", "4a", 0, 0.5003, 0.4086]], "relaxed_in": "r²SCAN+rVV10", "starting_structure": "a calculated one from the Alexandria database"}, "values": {"sites": {"Sb": {"isomer_shift_mm_per_s": -4.03, "quadrupole_coupling_mm_per_s": 3.52, "Vzz_1e21_V_per_m2": -8.03, "asymmetry": 0.41, "Vzz_axis": "towards a neighbouring Se"}}}, "ground_state": {"method": "r²SCAN+rVV10", "program": "dft", "energy_above_hull_meV_per_atom": 68, "magnetic_order": "none"}, "notes_on_the_results": {"notes": ["By Löwdin's projections, Sb's valence shell holds 1.74 s and 2.46 p electrons, of which the p orbital along the axis of Vzz holds 0.84 electrons, and the two across it 0.81 each on average. These counts move charge from anions to cations, so they compare only between sites with like neighbours, and to about 0.03 electron. In our tests an imbalance of under 0.2 electron followed the gradient poorly. In a few test crystals an s electron was worth about −19 mm/s of shift, and a p electron +1."]}, "run_times": {"this_property": ["r²SCAN+rVV10 single point with electric field gradients, 2 runs (18 atoms): 51 s (180 k-points) and 77 s (432 k-points) on 16 vCPUs (Intel Xeon).", "r²SCAN+rVV10 single point (18 atoms, 180 k-points): 63 s on 16 vCPUs (Intel Xeon).", "Together these used 51 vCPU-minutes."]}}